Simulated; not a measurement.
{"formula": "Ba2Au3Ga4Sb", "space_group": "P-4m2", "property": "relaxed structure and formation energy", "method": {"name": "r²SCAN", "program": "our DFT code", "known_error": "On alloys and other crystals with few anions or none in our tests, it missed measured formation enthalpies by 0.05 eV per atom and volumes by 1.5% on average. Its competing phases and elements may have used any of our builds. Put on one zero, their energies agreed within 0.13 meV per atom in nine of ten, but about one magnetic run in fifty ended in another state."}, "notes": ["A learned potential took the relaxation's first steps, and DFT finished it. No distortion of lower symmetry was looked for, except any that an order of spins or orbitals brings, so the crystal may be unstable against one.", "The values with spin–orbit coupling rest on a further run, with no atom moved. All the others leave it out. In our tests on six compounds, our DFT code and VASP differed by 0.01 eV per atom on average in the coupling's effect on the formation energy.", "The hull is built from a list of measured and predicted phases of these elements, in the same method. Most of those were relaxed by a learned potential and then loosely by DFT, which in a few left the potential's cell as it was.", "In our tests the cohesive energies of 22 transition metals missed by 0.4 eV per atom on average, and a compound carries its elements' errors in proportion.", "The states at the Fermi level are averaged over about 0.1 eV.", "A label such as Au1 counts that element's sites, in the structure's order.", "Our list of phases has no other structure of this formula, so none was compared."], "values": {"formation_energy_eV_per_atom": -0.606, "energy_above_hull_meV_per_atom": 67, "cohesive_energy_eV_per_atom": 3.43, "band_gap_eV": 0.0, "states_at_fermi_level_per_eV_per_atom": 0.33, "unenhanced_sommerfeld_coefficient_mJ_per_K2_per_mol_of_atoms": 0.78, "density_g_per_cm3": 8.88, "volume_Å3_per_atom": 23.68, "magnetic_order": "none", "formation_energy_with_spin_orbit_eV_per_atom": -0.619, "band_gap_with_spin_orbit_eV": 0.0, "states_at_fermi_level_with_spin_orbit_per_eV_per_atom": 0.35, "dimensions_of_bonding": 3, "is_polar": false, "nearest_neighbours_Å": {"Au–Ga": 2.61, "Ga–Sb": 2.81, "Ba–Ga": 3.52}, "neighbours": {"Ba": "8 Ga (4 at 3.52 and 4 at 3.53 Å), 6 Au (4 at 3.57 and 2 at 3.64 Å) and 2 Sb at 3.64 Å", "Au1": "4 Ga at 2.81 Å, 4 Sb at 3.30 Å and 4 Ba at 3.64 Å [distorted cuboctahedron]", "Au2": "5 Ga (1 at 2.61 and 4 at 2.66 Å) and 4 Ba at 3.57 Å", "Ga1 and Ga2": "4 Au at 2.66 Å, 4 Ga at 3.30 Å and 4 Ba at 3.53 Å", "Ga3": "3 Au (1 at 2.61 and 2 at 2.81 Å), 2 Sb at 2.81 Å and 4 Ba at 3.52 Å", "Sb": "4 Ga at 2.81 Å, 4 Au at 3.30 Å and 4 Ba at 3.64 Å [distorted cuboctahedron]"}, "lowest_mixture_of_other_formulas": [{"formula": "BaAuGa3", "space_group": "Cmcm", "share_of_atoms": 0.333, "formation_energy_eV_per_atom": -0.594, "structure_is_by_analogy": true}, {"formula": "BaAuSb", "space_group": "P6_3/mmc", "share_of_atoms": 0.3, "formation_energy_eV_per_atom": -1.077, "structure_is_from": "the Materials Project"}, {"formula": "BaAu3Ga4", "space_group": "P4/mmm", "share_of_atoms": 0.267, "formation_energy_eV_per_atom": -0.485, "structure_is_from": "Alexandria"}, {"formula": "AuGa2", "space_group": "Fm-3m", "share_of_atoms": 0.1, "formation_energy_eV_per_atom": -0.225, "structure_is_from": "the Materials Project"}], "energy_above_that_mixture_meV_per_atom": 67}, "structure": {"cell": {"a": 4.661, "c": 10.899}, "sites": [["Ba", "2g", 0, 0.5, 0.2564], ["Au", "1a", 0, 0, 0], ["Au", "2g", 0, 0.5, 0.6172], ["Ga", "1c", 0.5, 0.5, 0.5], ["Ga", "1d", 0, 0, 0.5], ["Ga", "2g", 0, 0.5, 0.8566], ["Sb", "1b", 0.5, 0.5, 0]], "relaxed_in": "r²SCAN", "before_relaxation": {"source": "a calculated one from the Alexandria database", "space_group": "P-4m2", "cell": {"a": 4.738, "c": 10.915}, "sites": [["Ba", "2g", 0, 0.5, 0.256], ["Au", "1a", 0, 0, 0], ["Au", "2g", 0, 0.5, 0.6177], ["Ga", "1c", 0.5, 0.5, 0.5], ["Ga", "1d", 0, 0, 0.5], ["Ga", "2g", 0, 0.5, 0.8585], ["Sb", "1b", 0.5, 0.5, 0]]}}, "notes_on_the_results": {"notes": ["The formation energy is relative to bcc Ba, fcc Au, α-Ga and rhombohedral Sb.", "No lower state came from starting with parallel spins."]}, "run_times": {"relaxation_and_ground_state": ["The learned potential PET-MAD, first guess at the structure, which DFT may not use (10 atoms): 14 s on 4 vCPUs (AMD EPYC).", "Our DFT code, r²SCAN single point, 5 runs (10 atoms): from 17 s (128 k-points, light settings) to 38 s (384 k-points) on 4 vCPUs (Intel Xeon), summing to 2.3 min.", "Our DFT code, r²SCAN relaxation, 2 runs (10 atoms, 4 steps): 20 s (192 k-points) and 28 s (384 k-points) on 16 vCPUs (Intel Xeon).", "Our DFT code, r²SCAN single point with band energies (10 atoms, 196 k-points, bands at 111 k-points): 28 s on 16 vCPUs (Intel Xeon).", "Our DFT code, r²SCAN single point with density of states (10 atoms, 147 k-points, 1,176-point k-mesh for the density of states): 28 s on 16 vCPUs (Intel Xeon).", "Our DFT code, r²SCAN+SOC single point with density of states (10 atoms, 147 k-points, 1,176-point k-mesh for the density of states): 90 s on 16 vCPUs (Intel Xeon).", "Together these used 62 vCPU-minutes."]}}